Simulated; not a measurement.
{"formula": "LaY2ScP4", "space_group": "P2/m", "property": "relaxed structure and formation energy", "method": {"name": "r²SCAN", "program": "dft", "known_error": "On compounds other than oxides and halides in our tests, it missed measured formation enthalpies by 0.06 eV per atom and volumes by 1.6% on average. Its competing phases and elements may have used any of our builds. Put on one zero, their energies agreed within 0.13 meV per atom in nine of ten, but about one magnetic run in fifty ended in another state."}, "notes": ["A learned potential took the relaxation's first steps, and DFT finished it. No distortion of lower symmetry was looked for, except any that an order of spins or orbitals brings, so the crystal may be unstable against one.", "The hull is built from a list of measured and predicted phases of these elements, in the same method. Most of those were relaxed by a learned potential and then loosely by DFT, which in a few left the potential's cell as it was.", "In our tests the cohesive energies of 22 transition metals missed by 0.4 eV per atom on average, and a compound carries its elements' errors in proportion.", "The states at the Fermi level are averaged over about 0.1 eV.", "A label such as Y1 counts that element's sites, in the structure's order.", "Our list of phases has no other structure of this formula, so none was compared."], "structure": {"cell": {"a": 6.979, "b": 4.038, "c": 6.989, "beta": 109.39}, "sites": [["La", "1a", 0, 0, 0], ["Y", "1f", 0, 0.5, 0.5], ["Y", "1g", 0.5, 0, 0.5], ["Sc", "1e", 0.5, 0.5, 0], ["P", "2m", 0.2639, 0, 0.7548], ["P", "2n", 0.2645, 0.5, 0.2548]], "relaxed_in": "r²SCAN", "before_relaxation": {"source": "a calculated one from the Alexandria database", "space_group": "P2/m", "cell": {"a": 6.961, "b": 4.031, "c": 6.974, "beta": 109.37}, "sites": [["La", "1a", 0, 0, 0], ["Y", "1f", 0, 0.5, 0.5], ["Y", "1g", 0.5, 0, 0.5], ["Sc", "1e", 0.5, 0.5, 0], ["P", "2m", 0.2641, 0, 0.7555], ["P", "2n", 0.2642, 0.5, 0.2541]]}}, "values": {"formation_energy_eV_per_atom": -1.744, "energy_above_hull_meV_per_atom": 71, "cohesive_energy_eV_per_atom": 5.46, "band_gap_eV": 0.0, "states_at_fermi_level_per_eV_per_atom": 0.07, "unenhanced_sommerfeld_coefficient_mJ_per_K2_per_mol_of_atoms": 0.17, "density_g_per_cm3": 4.34, "volume_Å3_per_atom": 23.22, "magnetic_order": "none", "dimensions_of_bonding": 3, "is_polar": false, "nearest_neighbours_Å": {"Sc–P": 2.8, "Y–P": 2.8, "La–P": 2.9}, "neighbours": {"La": "6 P (2 at 2.90 and 4 at 2.91 Å), 4 Sc at 4.03 Å, 6 Y at 4.04 Å and 2 La at 4.04 Å [LaP₆ octahedron]", "Y1": "6 P at 2.91 Å [YP₆ octahedron]", "Y2": "6 P at 2.80 Å [YP₆ octahedron]", "Sc": "6 P at 2.80 Å [ScP₆ octahedron]", "P1": "3 Y (1 at 2.80 and 2 at 2.91 Å), 2 Sc at 2.80 Å and 1 La at 2.90 Å", "P2": "1 Sc at 2.80 Å, 3 Y (2 at 2.80 and 1 at 2.91 Å) and 2 La at 2.91 Å"}, "lowest_mixture_of_other_formulas": [{"formula": "YP", "space_group": "Fm-3m", "share_of_atoms": 0.5, "formation_energy_eV_per_atom": -1.872, "structure_is_from": "the Materials Project"}, {"formula": "LaP", "space_group": "Fm-3m", "share_of_atoms": 0.25, "formation_energy_eV_per_atom": -1.823, "structure_is_from": "the Materials Project"}, {"formula": "ScP", "space_group": "Fm-3m", "share_of_atoms": 0.25, "formation_energy_eV_per_atom": -1.693, "structure_is_from": "the Materials Project"}], "energy_above_that_mixture_meV_per_atom": 71}, "notes_on_the_results": {"notes": ["Through its 6 P, La shares edges with 2 La, 6 Y and 4 Sc, and corners with 6 Y. Through its 6 P, Y1 shares edges with 4 La, 6 Y and 2 Sc, and corners with 6 Sc. Through its 6 P, Y2 shares edges with 2 La, 6 Y and 4 Sc, and corners with 6 La. Through its 6 P, Sc shares edges with 4 La, 6 Y and 2 Sc, and corners with 6 Y.", "The formation energy is relative to double hcp La, hcp Y (ferromagnetic in r²SCAN, unlike the real metal; the moments lower that metal by about 40 meV per Y atom), hcp Sc (ferromagnetic in r²SCAN, unlike the real metal; the moments lower that metal by about 40 meV per Sc atom) and black P (measured enthalpies usually start from red P or else from white P, which lies higher).", "No lower state came from starting with parallel spins.", "It has no gap, as the valence and conduction bands overlap, by at least 0.41 eV."]}, "run_times": {"relaxation_and_ground_state": ["The learned potential PET-MAD, first guess at the structure, which DFT may not use (8 atoms): 16 s on 4 vCPUs (Intel Xeon).", "r²SCAN single point, 4 runs (8 atoms): from 13 s (54 k-points, spin-polarised) to 30 s (168 k-points, spin-polarised, light settings) on 4 vCPUs, summing to 70 s.", "r²SCAN single point (8 atoms, 432 k-points): 5 s on 16 vCPUs (AMD EPYC).", "r²SCAN relaxation (8 atoms, 224 k-points, 4 steps): 8 s on 16 vCPUs (Intel Xeon).", "r²SCAN single point with band energies, 2 runs (8 atoms, 240 k-points): 10 s (bands at 298 k-points) and 23 s (bands at 1,170 k-points) on 16 vCPUs (Intel Xeon).", "r²SCAN single point with band energies (8 atoms, 240 k-points, bands at 10 k-points): 20 s on 4 vCPUs (Intel Xeon).", "Together these used 19 vCPU-minutes."]}}